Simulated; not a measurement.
{"formula": "Na2AgCdCl5", "space_group": "Cmc2_1", "property": "relaxed structure and formation energy", "method": {"name": "r²SCAN+rVV10", "program": "dft"}, "notes": ["A learned potential took the relaxation's first steps, and DFT finished it. No distortion of lower symmetry was looked for, except any that an order of spins or orbitals brings, so the crystal may be unstable against one.", "The hull is built from a list of measured and predicted phases of these elements, in the same method. Most of those were relaxed by a learned potential and then loosely by DFT, which in a few left the potential's cell as it was.", "In our tests the cohesive energies of 22 transition metals missed by 0.4 eV per atom on average, and a compound carries its elements' errors in proportion.", "A label such as Na1 counts that element's sites, in the structure's order.", "The formation energy is relative to bcc Na, fcc Ag, hcp Cd and Cl₂ molecules.", "Our list of phases has no other structure of this formula, so none was compared.", "r²SCAN+rVV10 puts Cu's and Ag's filled d levels too high, so such a compound's gap is typically 1 to 2 eV too narrow, and can close."], "values": {"formation_energy_eV_per_atom": -1.539, "energy_above_hull_meV_per_atom": 42, "cohesive_energy_eV_per_atom": 3.02, "band_gap_eV": 3.04, "gap_is_direct": false, "least_direct_gap_eV": 3.21, "density_g_per_cm3": 3.46, "volume_Å3_per_atom": 23.66, "magnetic_order": "none", "dimensions_of_bonding": 3, "is_polar": true, "nearest_neighbours_Å": {"Ag–Cl": 2.49, "Cd–Cl": 2.51, "Na–Cl": 2.74}, "neighbours": {"Na1": "6 Cl (2 at 2.74, 2 at 2.79 and 2 at 2.88 Å) [NaCl₆ octahedron, angles 80 to 116°]", "Na2": "6 Cl (3 at 2.82 and 3 at 2.96 Å)", "Ag": "5 Cl at 2.49 to 2.82 Å [distorted AgCl₅ trigonal bipyramid]", "Cd": "6 Cl at 2.51 to 2.73 Å [CdCl₆ octahedron, angles 87 to 93°]", "Cl1": "1 Cd at 2.57 Å, 2 Ag at 2.64 Å and 2 Na at 2.88 and 2.96 Å", "Cl2": "2 Cd at 2.73 Å and 3 Na (1 at 2.88 and 2 at 2.96 Å)", "Cl3": "2 Cd at 2.65 Å, 1 Ag at 2.82 Å and 1 Na at 2.82 Å", "Cl4": "1 Cd at 2.51 Å, 2 Na at 2.74 Å and 1 Ag at 2.80 Å", "Cl5": "1 Ag at 2.49 Å and 4 Na (2 at 2.79 and 2 at 2.82 Å)"}, "shortest_distances_of_other_pairs_Å": {"Na–Cd": 3.65, "Na–Na": 3.72, "Ag–Ag": 3.86, "Cd–Cd": 3.86, "Ag–Cd": 3.86}, "lowest_mixture_of_other_formulas": [{"formula": "Na6CdCl8", "space_group": "Fm-3m", "share_of_atoms": 0.556, "formation_energy_eV_per_atom": -2.006, "structure_is_from": "the Materials Project"}, {"formula": "AgCl", "space_group": "Fm-3m", "share_of_atoms": 0.222, "formation_energy_eV_per_atom": -0.673, "structure_is_from": "the Materials Project"}, {"formula": "CdCl2", "space_group": "R-3m", "share_of_atoms": 0.222, "formation_energy_eV_per_atom": -1.429, "structure_is_from": "the Materials Project"}], "energy_above_that_mixture_meV_per_atom": 42}, "structure": {"cell": {"a": 3.855, "b": 16.224, "c": 13.62}, "sites": [["Na", "4a", 0, 0.0707, 0], ["Na", "4a", 0, 0.139, 0.3886], ["Ag", "4a", 0, 0.4448, 0.2242], ["Cd", "4a", 0, 0.244, 0.6253], ["Cl", "4a", 0, 0.0871, 0.5971], ["Cl", "4a", 0, 0.248, 0.984], ["Cl", "4a", 0, 0.2735, 0.2569], ["Cl", "4a", 0, 0.3981, 0.6386], ["Cl", "4a", 0, 0.488, 0.889]], "relaxed_in": "r²SCAN+rVV10", "before_relaxation": {"source": "a calculated one from the Alexandria database", "space_group": "Cmc2_1", "cell": {"a": 3.978, "b": 16.439, "c": 14.047}, "sites": [["Na", "4a", 0, 0.0714, 0], ["Na", "4a", 0, 0.1422, 0.4017], ["Ag", "4a", 0, 0.4503, 0.2288], ["Cd", "4a", 0, 0.245, 0.6345], ["Cl", "4a", 0, 0.0877, 0.6111], ["Cl", "4a", 0, 0.2515, 0.9936], ["Cl", "4a", 0, 0.2687, 0.2609], ["Cl", "4a", 0, 0.3987, 0.6313], ["Cl", "4a", 0, 0.4853, 0.8915]]}}, "notes_on_the_results": {"notes": ["Through its 6 Cl, Na1 shares a face with 1 Na, edges with 2 Na, 2 Ag and 2 Cd, and corners with 4 Na (Na–Cl–Na 131 to 145°), 2 Ag and 1 Cd. Through its 6 Cl, Na2 shares faces with 1 Na and 1 Cd, edges with 2 Na, and corners with 4 Na (Na–Cl–Na 131 to 145°), 5 Ag and 4 Cd. Through its 5 Cl, Ag shares edges with 2 Na and 2 Cd, and corners with 7 Na, 2 Ag (Ag–Cl–Ag 94°) and 1 Cd. Through its 6 Cl, Cd shares a face with 1 Na, edges with 2 Na, 2 Ag and 2 Cd, and corners with 5 Na and 1 Ag.", "No moments survive from a start with parallel spins.", "The band gap is indirect, from a point near k = (0.33, 1, 0) to Γ. The least direct gap lies at Γ. Here k is in the reciprocal axes of the conventional cell."], "on_the_method": {"known_error": "On compounds with a large volume per atom in our tests, it missed measured formation enthalpies by 0.06 eV per atom and volumes by 1.7% on average. Its competing phases and elements may have used any of our builds. Put on one zero, their energies agreed within 0.13 meV per atom in nine of ten, but about one magnetic run in fifty ended in another state."}}, "run_times": {"relaxation_and_ground_state": ["The learned potential PET-MAD, first guess at the structure, which DFT may not use (18 atoms): 14 s on 4 vCPUs (Intel Xeon).", "r²SCAN+rVV10 single point (18 atoms, 24 k-points, spin-polarised): 51 s on 4 vCPUs (Intel Xeon).", "r²SCAN+rVV10 single point (18 atoms, 120 k-points): 14 s on 16 vCPUs (Intel Xeon).", "r²SCAN+rVV10 relaxation (18 atoms, 24 k-points, 6 steps): 22 s on 16 vCPUs (Intel Xeon).", "r²SCAN+rVV10 single point with band energies (18 atoms, 24 k-points, bands at 83 k-points): 10 s on 16 vCPUs (AMD EPYC).", "r²SCAN+rVV10 single point with band energies (18 atoms, 24 k-points, bands at 13 k-points): 26 s on 4 vCPUs (Intel Xeon).", "Together these used 18 vCPU-minutes."]}}